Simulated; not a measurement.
{"formula": "CdGaPS", "space_group": "R3m", "property": "Seebeck coefficient against doping and temperature", "of": {"carriers": "electrons"}, "method": {"name": "Boltzmann equation at a constant relaxation time, on HSE06's bands with spin–orbit coupling, as our own script fitted them to its levels and r²SCAN's", "program": "The DFT code and BoltzTraP2 26.3.1"}, "notes": ["BoltzTraP2 interpolated the bands from 197 k-points that symmetry leaves distinct, and misses further points near the edges by about 1 meV.", "Each mass is that of one parabolic band with as many electrons and the same conductivity or Seebeck coefficient.", "The values without an axis are for grains of all orientations side by side.", "While one sign of carrier conducts, the coefficient depends on how the relaxation time changes with energy, and not on its length. The second set of values has scattering in proportion to the density of states, which in doped crystals missed measurements by more, nearly always falling short, and sometimes had the wrong sign.", "Doping only moves the Fermi level in the static crystal's bands, which is crude at 10²¹ per cm³. Phonon drag and polarons are left out, and whether the crystal can be so doped or so heated isn't calculated.", "The remaining notes are on the crystal's structure and ground state.", "The gap in r²SCAN is typically 20 to 30% too narrow, by our tests."], "caution": "Some of these results are doubtful; see the notes after them.", "values": {"net_doping_per_cm3": [1e+18, 1e+19, 1e+20, 1e+21], "seebeck_coefficient_microvolt_per_K": {"300 K": [-240, -86, -24, null], "600 K": [-331, -152, -56, null], "900 K": [-390, -205, -98, null]}, "seebeck_coefficient_with_scattering_by_density_of_states_microvolt_per_K": {"300 K": [-191, -52, -2, null], "600 K": [-275, -102, -2, null], "900 K": [-326, -141, -9, null]}, "seebeck_coefficient_by_axis_microvolt_per_K": {"a": {"300 K": [-240, -86, -25, null], "600 K": [-331, -152, -58, null], "900 K": [-391, -206, -102, null]}, "c": {"300 K": [-241, -86, -22, null], "600 K": [-331, -152, -50, null], "900 K": [-389, -202, -87, null]}}, "conductivity_over_relaxation_time_1e18_per_ohm_m_s": {"300 K": [0.2, 1.8, 13, null], "600 K": [0.18, 1.7, 12, null], "900 K": [0.17, 1.6, 12, null]}, "conductivity_over_relaxation_time_by_axis_1e18_per_ohm_m_s": {"a": {"300 K": [0.2, 1.9, 13, null], "600 K": [0.19, 1.8, 13, null], "900 K": [0.17, 1.7, 12, null]}, "c": {"300 K": [0.18, 1.7, 11, null], "600 K": [0.17, 1.6, 11, null], "900 K": [0.16, 1.5, 10, null]}}, "fermi_level_above_the_conduction_band_bottom_eV": {"300 K": [0.0, 0.11, 0.44, null], "600 K": [-0.06, 0.09, 0.43, null], "900 K": [-0.15, 0.05, 0.4, null]}, "conductivity_mass_in_electron_masses": {"300 K": [0.14, 0.16, 0.22, null], "600 K": [0.15, 0.16, 0.23, null], "900 K": [0.17, 0.18, 0.24, null]}, "seebeck_mass_in_electron_masses": {"300 K": [0.14, 0.14, 0.17, null], "600 K": [0.14, 0.14, 0.2, null], "900 K": [0.15, 0.15, 0.25, null]}, "highest_power_factor_over_relaxation_time_1e10_W_per_m_K2_s": {"300 K": 1.5, "600 K": 5.2, "900 K": 18}, "doping_at_that_power_factor_per_cm3": {"300 K": 4e+18, "600 K": 1e+20, "900 K": 2e+20}, "seebeck_coefficient_at_that_power_factor_microvolt_per_K": {"300 K": -136, "600 K": -58, "900 K": -101}, "with_a_coefficient_of_at_least_100_microvolt_per_K": {"highest_power_factor_over_relaxation_time_1e10_W_per_m_K2_s": {"600 K": 4.0}, "doping_at_that_power_factor_per_cm3": {"600 K": 1e+19}, "seebeck_coefficient_at_that_power_factor_microvolt_per_K": {"600 K": -134}}, "gap_of_these_bands_eV": 2.1}, "structure": {"cell": {"a": 3.949, "c": 19.997}, "sites": [["Cd", "3a", 0, 0, 0], ["Ga", "3a", 0, 0, 0.4949], ["P", "3a", 0, 0, 0.1261], ["S", "3a", 0, 0, 0.6112]], "relaxed_in": "r²SCAN", "starting_structure": "a calculated one, made by putting other elements into a structure from the Materials Project or the Crystallography Open Database and relaxing it with the learned potential PET-OMat"}, "ground_state": {"method": "r²SCAN", "program": "dft", "energy_above_hull_meV_per_atom": 39, "magnetic_order": "none"}, "notes_on_the_results": {"notes": ["The bands are r²SCAN's, corrected by a fit to HSE06's own levels at 58 k-points. Near the edges the fit misses a point that is left out of it by about 2 meV, on average.", "The bands have a gap of 2.10 eV, against a gap of 1.66 eV in r²SCAN with spin–orbit coupling.", "Within 0.3 eV of their bottom, the conduction bands have minima at Γ (one valley).", "A null Seebeck coefficient at one doping is where the Fermi level would lie over 0.5 eV beyond the gap, which wasn't calculated.", "The highest power factor is sought among the dopings of 10¹⁷ to 10²¹ per cm³ that give the coefficient the carriers' own sign, and leave the Fermi level within 0.5 eV of the gap. At 600 and 900 K it is still rising at one of those limits. At 600 K its coefficient is under 100 μV/K in size, so the carriers' own conduction of heat would leave a poor thermoelectric."], "on_the_method": {"known_error": "In our only tests with gaps over 1 eV in r²SCAN, on three oxides and TiCoSb, whose gaps reach 2.2 eV, it fell short of all 14 measured coefficients, typically by a third."}}, "run_times": {"this_property": ["r²SCAN+SOC single point with band energies, 5 runs (4 atoms, 108 k-points): from 10 s (bands at 8 k-points) to 21 s (bands at 68 k-points) on 4 vCPUs (AMD EPYC), summing to 70 s.", "r²SCAN+SOC single point with band energies (4 atoms, 108 k-points, bands at 103 k-points): 13 s on 16 vCPUs (AMD EPYC).", "Gaussian-process model of a hybrid's correction to the bands, 3 runs: 1 to 2 s each on 4 vCPUs (AMD EPYC), summing to 4 s.", "HSE06+SOC single point with band energies, 2 runs (4 atoms, 64 k-points, light settings): 47 s (bands at 20 k-points) and 49 s (bands at 28 k-points) on 16 vCPUs (AMD EPYC).", "BoltzTraP2, band interpolation and Boltzmann transport (4 atoms, 12 bands, 197 irreducible k-points): 20 s on 4 vCPUs (AMD EPYC).", "BoltzTraP2, band interpolation and search for valleys (4 atoms, 12 bands, 197 irreducible k-points): 20 s on 4 vCPUs (AMD EPYC).", "Together these used 37 vCPU-minutes."]}}